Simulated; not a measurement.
{"material": "Ca₅Sb₃ on 6H-SiC(000-1)", "family": "contacts to silicon carbide", "design": {"semiconductor": "6H-SiC", "face": "(000-1)", "contact": "Ca5Sb3"}, "name": "Ca₅Sb₃ on 6H-SiC(000-1)", "semiconductor": "6H-SiC", "semiconductor_face": "(000-1)", "contact": "Ca5Sb3", "contact_structure": "relaxed from COD 4002403", "contact_space_group": "P6_3/mcm", "spin": "none, so any magnetic order is left out", "terminating_element": null, "segregated_element": null, "method": "Periodic cells of alternating semiconductor and contact, each with two interfaces and its own orientation of the contact, which takes the strain. The learned potential PET-MAD chose each cell's endings and arrangement. Our DFT code then relaxed all but the semiconductor's middle in r²SCAN (PAW, 480 eV). A barrier joins r²SCAN's Fermi level to the bulk's HSE06 band edges through the electrostatic potential in that middle, with spin–orbit coupling in the valence edge. It is the named face's, and the interface energy is the mean of that face's and the opposite one's. The interface energy is against the bulk semiconductor and the strained contact, whose strain energy is the learned potential's, at the chemical potentials given, which are in the middle of any range that is left free, and against the pure element for any added atoms. That with no reservoir has each cell at the potentials that favour it least, of those that the two crystals allow. A relaxation has settled once its forces are under 0.12 eV/Å and the next step promises under 0.03 eV, or once they are under 0.35 eV/Å and two steps have gained under 0.03 eV.", "check_against_measurements": {"summary": "This method failed its comparison with measurements on such contacts. Against 8 published barriers of cleanly laid or reacted contacts on bare 6H-SiC, it was 0.39 eV off (root mean square), and 0.18 eV too high on average. Seven more, on oxygen-covered 3C-SiC, were 0.71 eV too low. Over all 15, the difference between two contacts was 0.51 eV off, which is worse than the 0.41 eV of predicting none, and had the right sign in only 12 of 23 pairs that differ by 0.2 eV or more. Most compounds, and interface energies, are unchecked. The calculated gaps are 0.11 to 0.14 eV under the measured ones in Hara's thesis (Kyoto University). So these values are this method's, and aren't known to be a real contact's.", "properties": {}}, "notes": ["with one cell, the barrier is that of the arrangement found, and another search could give a different one", "on this polar face the barrier is rough, as the potential's slope in the semiconductor's middle is followed in a straight line to the face", "every interface is clean and at 0 K; the search lets the outer 3 to 4 Å of each crystal mix, which for a reactive metal can take up most or all of the contact, as that may be only 11 Å thick", "the search is short and can miss the lowest arrangement, and the barriers have no image lowering or band bending", "the k-mesh is shifted to leave out the zone's centre, so states at a band's very edge aren't sampled; a negative barrier means that the Fermi level lies in the band, and its size is rough", "VASP supplied the band edges' small steps from the k-mesh to the true extrema, and the spin–orbit shift", "the search could add or remove outer atoms, so the element that meets the contact needn't be the one that usually ends this face"], "electron_barrier_eV": 2.1, "hole_barrier_eV": 0.81, "hse06_band_gap_eV": 2.91, "interface_energy_J_per_m2": 1.86, "interface_energy_with_no_reservoir_J_per_m2": 1.9, "values_are": "means over the cells", "cells_without_a_result": 0, "barrier_standard_error_eV": 0.27, "barrier_standard_error_is": "from the 0.27 eV by which such a contact's cells usually scatter", "chemical_potentials_against_the_elements_eV": {"Si": -0.36, "C": -0.36, "Ca": -0.94, "Sb": -1.56}, "cells": [{"contact_face": "(0001)", "contact_strains_percent": [1.9, 1.9], "area_angstrom2": 73.8, "formula": "C81Ca20Sb12Si82", "electron_barrier_eV": 2.1, "hole_barrier_eV": 0.81, "interface_energy_J_per_m2": 1.86, "rough_electron_barrier_at_the_opposite_face_eV": 0.9, "k_mesh": [4, 4, 1], "largest_force_eV_per_angstrom": 0.07, "relaxation_settled": true, "thickest_mixed_layer_angstrom": 0.0, "contact_atoms": 32, "contact_atoms_over_3.6_angstrom_from_the_semiconductors": 20, "structure_from_the_learned_potential": {"lattice_angstrom": [[9.23, 0.0, 0.0], [4.615, 7.993, 0.0], [-1.692, -2.57, 37.292]], "species": ["Ca", "Ca", "Ca", "Ca", "Ca", "Sb", "Sb", "Sb", "Si", "Si", "Si", "Si", "Si", "Si", "Si", "Si", "Si", "C", "C", "C", "C", "C", "C", "C", "C", "C", "Si", "Si", "Si", "Si", "Si", "Si", "Si", "Si", "Si", "C", "C", "C", "C", "C", "C", "C", "C", "C", "Si", "Si", "Si", "Si", "Si", "Si", "Si", "Si", "Si", "C", "C", "C", "C", "C", "C", "C", "C", "C", "Si", "Si", "Si", "Si", "Si", "Si", "Si", "Si", "Si", "C", "C", "C", "C", "C", "C", "C", "C", "C", "Si", "Si", "Si", "Si", "Si", "Si", "Si", "Si", "Si", "C", "C", "C", "C", "C", "C", "C", "C", "C", "Si", "Si", "Si", "Si", "Si", "Si", "Si", "Si", "Si", "C", "C", "C", "C", "C", "C", "C", "C", "C", "Si", "Si", "Si", "Si", "Si", "Si", "Si", "Si", "Si", "C", "C", "C", "C", "C", "C", "C", "C", "C", "Si", "Si", "Si", "Si", "Si", "Si", "Si", "Si", "Si", "C", "C", "C", "C", "C", "C", "C", "C", "C", "Si", "Si", "Si", "Si", "Si", "Si", "Si", "Si", "Si", "C", "C", "C", "C", "C", "C", "C", "C", "C", "Si", "Ca", "Ca", "Ca", "Ca", "Ca", "Sb", "Sb", "Sb", "Ca", "Ca", "Ca", "Sb", "Sb", "Sb", "Ca", "Ca", "Ca", "Ca", "Sb", "Sb", "Ca", "Sb", "Ca", "Ca"], "cartesian_positions_angstrom": [[9.23, 1.776, -14.204], [4.618, 4.435, -14.179], [10.378, 5.153, -13.172], [5.733, 1.087, -13.174], [6.962, 7.098, -13.178], [7.459, 4.02, -12.973], [12.798, 7.113, -12.974], [2.823, 2.2, -12.975], [9.229, 7.107, -10.493], [12.32, 7.109, -10.394], [3.067, 1.791, -10.395], [7.685, 4.43, -10.393], [10.785, 4.427, -10.363], [6.132, 7.1, -10.364], [6.157, 1.801, -10.362], [9.23, 1.778, -10.399], [4.615, 4.443, -10.374], [10.771, 6.232, -9.794], [7.699, 6.21, -9.793], [4.602, 0.888, -9.794], [1.536, 0.898, -9.765], [9.226, 3.549, -9.764], [7.698, 0.89, -9.764], [4.603, 6.216, -9.732], [3.085, 3.548, -9.732], [6.155, 3.568, -9.732], [4.612, 0.889, -7.89], [10.769, 6.222, -7.889], [7.695, 6.217, -7.889], [1.534, 0.89, -7.868], [7.695, 0.894, -7.868], [9.232, 3.55, -7.868], [3.081, 3.554, -7.852], [4.613, 6.216, -7.852], [6.152, 3.559, -7.852], [7.691, 7.992, -7.263], [10.766, 7.997, -7.263], [9.234, 5.332, -7.263], [1.538, 2.665, -7.247], [9.23, 0.002, -7.247], [7.693, 2.666, -7.247], [6.157, 5.335, -7.246], [4.618, 2.661, -7.246], [12.302, 5.331, -7.246], [0.001, 0.002, -5.348], [1.539, 2.664, -5.348], [3.075, 5.331, -5.349], [3.079, -0.0, -5.357], [4.616, 2.662, -5.349], [6.157, 5.332, -5.349], [6.153, 0.001, -5.358], [7.694, 2.665, -5.348], [9.232, 5.331, -5.358], [7.691, 0.888, -4.722], [9.231, 3.555, -4.722], [10.768, 6.219, -4.724], [1.54, 0.887, -4.722], [3.078, 3.553, -4.722], [4.616, 6.218, -4.722], [4.616, 0.887, -4.723], [6.154, 3.553, -4.722], [7.695, 6.218, -4.724], [7.692, 0.888, -2.831], [9.23, 3.553, -2.831], [10.768, 6.217, -2.831], [1.538, 0.888, -2.831], [3.077, 3.553, -2.831], [4.615, 6.217, -2.831], [4.615, 0.888, -2.831], [6.153, 3.553, -2.831], [7.692, 6.217, -2.831], [6.153, 1.776, -2.204], [7.692, 4.441, -2.204], [9.23, 7.105, -2.204], [9.23, 1.776, -2.204], [10.768, 4.441, -2.204], [12.307, 7.105, -2.204], [3.077, 1.776, -2.204], [4.615, 4.441, -2.204], [6.153, 7.105, -2.204], [6.153, 1.776, -0.317], [7.692, 4.441, -0.317], [9.23, 7.105, -0.317], [9.23, 1.776, -0.317], [10.768, 4.441, -0.317], [12.307, 7.105, -0.317], [3.077, 1.776, -0.317], [4.615, 4.441, -0.317], [6.153, 7.105, -0.317], [0.0, 0.0, 0.307], [1.538, 2.664, 0.307], [3.077, 5.329, 0.307], [3.077, 0.0, 0.307], [4.615, 2.664, 0.307], [6.153, 5.329, 0.307], [6.153, 0.0, 0.307], [7.692, 2.664, 0.307], [9.23, 5.329, 0.307], [0.0, 0.0, 2.2], [1.538, 2.664, 2.2], [3.077, 5.329, 2.2], [3.077, 0.0, 2.2], [4.615, 2.664, 2.2], [6.153, 5.329, 2.2], [6.153, 0.0, 2.2], [7.692, 2.664, 2.2], [9.23, 5.329, 2.2], [6.153, 1.776, 2.831], [7.692, 4.441, 2.831], [9.23, 7.105, 2.831], [9.23, 1.776, 2.831], [10.768, 4.441, 2.831], [12.307, 7.105, 2.831], [3.077, 1.776, 2.831], [4.615, 4.441, 2.831], [6.153, 7.105, 2.831], [6.148, 1.773, 4.725], [7.689, 4.445, 4.722], [9.231, 7.104, 4.736], [9.229, 1.773, 4.721], [10.769, 4.445, 4.723], [12.302, 7.099, 4.726], [3.083, 1.773, 4.724], [4.616, 4.439, 4.713], [6.158, 7.097, 4.723], [7.686, 0.883, 5.346], [9.227, 3.555, 5.336], [10.765, 6.217, 5.372], [1.542, 0.881, 5.337], [3.08, 3.555, 5.332], [4.614, 6.212, 5.337], [4.616, 0.882, 5.368], [6.152, 3.552, 5.336], [7.696, 6.217, 5.367], [9.226, 3.557, 7.216], [1.547, 0.878, 7.22], [3.091, 3.561, 7.22], [6.139, 3.559, 7.225], [7.68, 0.879, 7.233], [4.614, 6.195, 7.228], [4.616, 0.891, 7.279], [7.688, 6.212, 7.278], [10.774, 6.21, 7.286], [1.539, 2.662, 7.784], [7.688, 2.66, 7.815], [4.613, 7.985, 7.814], [4.613, 2.669, 7.843], [6.149, 5.324, 7.852], [3.083, 5.325, 7.867], [9.231, 5.305, 7.905], [3.067, 0.007, 7.904], [6.164, 0.002, 7.924], [1.61, 2.716, 9.632], [4.639, 7.894, 9.67], [7.615, 2.721, 9.679], [4.615, 2.696, 9.77], [6.149, 5.306, 9.789], [3.092, 5.289, 9.808], [9.212, 5.353, 9.844], [7.726, 7.962, 9.846], [10.712, 7.977, 9.87], [3.052, 3.53, 10.37], [6.154, 3.55, 10.372], [1.458, 0.943, 10.376], [9.239, 3.44, 10.394], [4.635, 6.222, 10.409], [7.67, 6.198, 10.41], [4.617, 0.944, 10.44], [7.78, 0.941, 10.442], [10.783, 6.181, 10.46], [9.26, 1.771, 11.35], [3.083, 1.798, 12.192], [12.342, 6.986, 12.204], [6.196, 2.183, 12.444], [6.43, 6.299, 12.566], [10.188, 4.649, 12.554], [9.361, 1.464, 13.908], [4.123, 4.439, 14.103], [9.309, 7.453, 14.105], [3.054, 1.837, 15.642], [12.083, 7.099, 15.648], [8.825, 6.754, 17.312], [10.989, 4.52, 17.67], [5.791, 7.566, 17.535], [5.839, 1.546, 17.694], [4.976, 4.535, 17.296], [8.834, 2.308, 17.68], [2.97, 1.885, 19.316], [12.13, 7.167, 19.312], [9.276, 1.543, 20.989], [4.092, 4.551, 21.0], [6.251, 6.772, 20.928], [9.256, 7.531, 20.996], [10.118, 4.543, 20.997], [6.251, 2.308, 21.002]]}, "structure_relaxed_in_r2scan": {"lattice_angstrom": [[9.23, 0.0, 0.0], [4.615, 7.993, 0.0], [-1.72, -2.581, 37.447]], "species": ["Ca", "Ca", "Ca", "Ca", "Ca", "Sb", "Sb", "Sb", "Si", "Si", "Si", "Si", "Si", "Si", "Si", "Si", "Si", "C", "C", "C", "C", "C", "C", "C", "C", "C", "Si", "Si", "Si", "Si", "Si", "Si", "Si", "Si", "Si", "C", "C", "C", "C", "C", "C", "C", "C", "C", "Si", "Si", "Si", "Si", "Si", "Si", "Si", "Si", "Si", "C", "C", "C", "C", "C", "C", "C", "C", "C", "Si", "Si", "Si", "Si", "Si", "Si", "Si", "Si", "Si", "C", "C", "C", "C", "C", "C", "C", "C", "C", "Si", "Si", "Si", "Si", "Si", "Si", "Si", "Si", "Si", "C", "C", "C", "C", "C", "C", "C", "C", "C", "Si", "Si", "Si", "Si", "Si", "Si", "Si", "Si", "Si", "C", "C", "C", "C", "C", "C", "C", "C", "C", "Si", "Si", "Si", "Si", "Si", "Si", "Si", "Si", "Si", "C", "C", "C", "C", "C", "C", "C", "C", "C", "Si", "Si", "Si", "Si", "Si", "Si", "Si", "Si", "Si", "C", "C", "C", "C", "C", "C", "C", "C", "C", "Si", "Si", "Si", "Si", "Si", "Si", "Si", "Si", "Si", "C", "C", "C", "C", "C", "C", "C", "C", "C", "Si", "Ca", "Ca", "Ca", "Ca", "Ca", "Sb", "Sb", "Sb", "Ca", "Ca", "Ca", "Sb", "Sb", "Sb", "Ca", "Ca", "Ca", "Ca", "Sb", "Sb", "Ca", "Sb", "Ca", "Ca"], "cartesian_positions_angstrom": [[9.235, 1.765, -14.421], [4.622, 4.428, -14.414], [10.39, 5.117, -13.229], [5.749, 1.094, -13.224], [6.943, 7.088, -13.225], [7.445, 3.982, -13.035], [12.823, 7.103, -13.038], [2.812, 2.217, -13.034], [9.23, 7.105, -10.572], [12.309, 7.095, -10.417], [3.083, 1.784, -10.416], [7.683, 4.442, -10.416], [10.764, 4.486, -10.484], [6.194, 7.088, -10.486], [6.115, 1.751, -10.485], [9.231, 1.776, -10.107], [4.614, 4.442, -10.081], [10.774, 6.255, -9.781], [7.721, 6.192, -9.782], [4.578, 0.875, -9.781], [1.547, 0.889, -9.775], [9.226, 3.558, -9.775], [7.688, 0.882, -9.779], [4.624, 6.225, -9.774], [3.066, 3.558, -9.773], [6.154, 3.541, -9.774], [4.599, 0.882, -7.906], [10.771, 6.234, -7.906], [7.704, 6.207, -7.907], [1.546, 0.878, -7.859], [7.679, 0.887, -7.861], [9.234, 3.564, -7.859], [3.069, 3.557, -7.85], [4.622, 6.221, -7.85], [6.152, 3.544, -7.85], [7.69, 7.979, -7.255], [10.756, 8.002, -7.256], [9.242, 5.334, -7.256], [1.536, 2.661, -7.248], [9.227, 0.003, -7.248], [7.694, 2.665, -7.248], [6.16, 5.327, -7.25], [4.609, 2.659, -7.249], [12.304, 5.336, -7.249], [0.0, -0.002, -5.345], [1.539, 2.666, -5.345], [3.075, 5.331, -5.352], [3.076, -0.007, -5.356], [4.613, 2.662, -5.352], [6.156, 5.329, -5.352], [6.147, 0.003, -5.356], [7.69, 2.665, -5.345], [9.235, 5.332, -5.356], [7.69, 0.887, -4.726], [9.23, 3.554, -4.726], [10.77, 6.22, -4.724], [1.54, 0.887, -4.726], [3.077, 3.554, -4.724], [4.616, 6.216, -4.724], [4.611, 0.888, -4.724], [6.151, 3.552, -4.724], [7.694, 6.214, -4.724], [7.692, 0.888, -2.831], [9.23, 3.553, -2.831], [10.768, 6.217, -2.831], [1.538, 0.888, -2.831], [3.077, 3.553, -2.831], [4.615, 6.217, -2.831], [4.615, 0.888, -2.831], [6.153, 3.553, -2.831], [7.692, 6.217, -2.831], [6.153, 1.776, -2.204], [7.692, 4.441, -2.204], [9.23, 7.105, -2.204], [9.23, 1.776, -2.204], [10.768, 4.441, -2.204], [12.307, 7.105, -2.204], [3.077, 1.776, -2.204], [4.615, 4.441, -2.204], [6.153, 7.105, -2.204], [6.153, 1.776, -0.317], [7.692, 4.441, -0.317], [9.23, 7.105, -0.317], [9.23, 1.776, -0.317], [10.768, 4.441, -0.317], [12.307, 7.105, -0.317], [3.077, 1.776, -0.317], [4.615, 4.441, -0.317], [6.153, 7.105, -0.317], [0.0, 0.0, 0.307], [1.538, 2.664, 0.307], [3.077, 5.329, 0.307], [3.077, 0.0, 0.307], [4.615, 2.664, 0.307], [6.153, 5.329, 0.307], [6.153, 0.0, 0.307], [7.692, 2.664, 0.307], [9.23, 5.329, 0.307], [0.0, 0.0, 2.2], [1.538, 2.664, 2.2], [3.077, 5.329, 2.2], [3.077, 0.0, 2.2], [4.615, 2.664, 2.2], [6.153, 5.329, 2.2], [6.153, 0.0, 2.2], [7.692, 2.664, 2.2], [9.23, 5.329, 2.2], [6.153, 1.776, 2.831], [7.692, 4.441, 2.831], [9.23, 7.105, 2.831], [9.23, 1.776, 2.831], [10.768, 4.441, 2.831], [12.307, 7.105, 2.831], [3.077, 1.776, 2.831], [4.615, 4.441, 2.831], [6.153, 7.105, 2.831], [6.149, 1.776, 4.725], [7.69, 4.446, 4.722], [9.23, 7.105, 4.735], [9.228, 1.775, 4.724], [10.769, 4.447, 4.725], [12.304, 7.101, 4.726], [3.082, 1.775, 4.726], [4.615, 4.441, 4.713], [6.157, 7.102, 4.724], [7.685, 0.884, 5.345], [9.228, 3.557, 5.333], [10.766, 6.221, 5.369], [1.542, 0.884, 5.336], [3.08, 3.556, 5.33], [4.615, 6.214, 5.334], [4.617, 0.884, 5.367], [6.151, 3.555, 5.332], [7.695, 6.219, 5.362], [9.226, 3.562, 7.216], [1.548, 0.882, 7.221], [3.092, 3.565, 7.217], [6.139, 3.56, 7.22], [7.678, 0.882, 7.235], [4.613, 6.199, 7.223], [4.614, 0.896, 7.279], [7.689, 6.215, 7.273], [10.776, 6.212, 7.282], [1.539, 2.667, 7.781], [7.687, 2.664, 7.816], [4.613, 7.989, 7.812], [4.613, 2.675, 7.851], [6.147, 5.326, 7.844], [3.086, 5.326, 7.868], [9.233, 5.31, 7.902], [3.066, 0.01, 7.906], [6.162, 0.004, 7.925], [1.608, 2.719, 9.624], [4.642, 7.895, 9.663], [7.612, 2.73, 9.674], [4.611, 2.701, 9.775], [6.153, 5.308, 9.758], [3.092, 5.289, 9.8], [9.21, 5.361, 9.83], [7.729, 7.955, 9.842], [10.703, 7.972, 9.862], [3.045, 3.534, 10.385], [6.156, 3.563, 10.39], [1.454, 0.951, 10.373], [9.239, 3.439, 10.387], [4.641, 6.219, 10.409], [7.676, 6.197, 10.404], [4.616, 0.943, 10.455], [7.776, 0.942, 10.441], [10.784, 6.185, 10.464], [9.248, 1.772, 11.341], [3.034, 1.748, 12.163], [12.367, 7.008, 12.161], [6.174, 2.114, 12.391], [6.424, 6.135, 12.506], [10.215, 4.647, 12.48], [9.319, 1.476, 13.946], [4.097, 4.403, 14.118], [9.262, 7.395, 14.121], [3.022, 1.787, 15.572], [12.064, 7.048, 15.571], [8.803, 6.723, 17.231], [10.945, 4.494, 17.719], [5.777, 7.505, 17.628], [5.817, 1.527, 17.709], [4.937, 4.496, 17.215], [8.819, 2.257, 17.408], [2.924, 1.852, 19.271], [12.114, 7.156, 19.27], [9.225, 1.558, 21.031], [4.104, 4.516, 21.059], [6.191, 6.796, 20.922], [9.207, 7.474, 21.06], [10.144, 4.518, 20.967], [6.2, 2.235, 20.96]]}}], "run_times": ["structure search with the learned potential PET-MAD (195 atoms): 910 s on 16 vCPUs (AMD EPYC).", "r²SCAN relaxation in our DFT code (195 atoms): 856 s on 16 vCPUs (Intel Xeon).", "r²SCAN single point in our DFT code (195 atoms): 1,532 s on 16 vCPUs (Intel Xeon)."]}